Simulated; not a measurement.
{"formula": "TlAgSe2", "space_group": "P6_3/mcm", "property": "relaxed structure and ground state", "method": {"name": "r²SCAN+D4", "program": "dft", "in_general": "The crystal is relaxed with density functional theory in a plane-wave PAW code, using r²SCAN+D4, with spin. That is r²SCAN, a meta-GGA functional, with the D4 correction for dispersion forces. DFT starts from a learned potential's guess (PET-MAD or PET-OMat) where that lies near the starting structure, and from the starting structure too where the guess goes far. A few collinear magnetic orders are tried wherever a moment survives, and the relaxation keeps the starting symmetry unless such an order lowers it. All this is at 0 K, for perfectly ordered crystals, without zero-point energy, spin–orbit coupling or a Hubbard U. D4 adds an attraction between pairs of atoms, whose strength goes by their elements, their numbers of neighbours and their estimated charges, and a term for triples. For many elements the pairs' strength can change abruptly with the number of neighbours, which put steps of up to 40 meV per atom in the energies of their measured crystals as we scaled the cells. Such steps turned up with Be, Na, Mg, K, Ca, Cr, Mn, Fe, Co, Ni, Rb, Sr, Tc, Ru, Pd, In, Sn, Cs, Ba, Eu, Re, Os, Tl and Pb, though seldom with some of them. Smaller ones, of up to about 7 meV per atom, also turned up with some of the other elements, most often Mo and W."}, "notes": ["The dispersion term of r²SCAN+D4 can change abruptly with an atom's number of neighbours. As we scaled measured crystals' cells, this put steps of up to 13 meV per atom in the energies of some with Tl. We didn't check this crystal or its elements' references for such a step. One could make its cell and energy wrong."], "caution": "Some of these results are doubtful; see the notes after them.", "structure": {"cell": {"a": 10.205, "c": 7.398}, "sites": [["Tl", "2a", 0, 0, 0.25], ["Tl", "4c", "1/3", "2/3", 0.25], ["Ag", "6g", 0.2941, 0, 0.25], ["Se", "12i", 0.2034, 0.4068, 0]], "relaxed_in": "r²SCAN+D4", "starting_structure": "a measured one from the Crystallography Open Database", "before_relaxation": {"space_group": "P-31m", "cell": {"a": 9.7, "c": 8.25}, "sites": [["Tl", "2e", 0, 0, 0.242], ["Tl", "4h", "1/3", "2/3", 0.242], ["Ag", "6k", 0.35, 0, 0.242], ["Se", "6i", 0.142, 0.858, 0], ["Se", "6j", 0.142, 0.858, 0.5]]}}, "values": {"volume_Å3_per_atom": 27.8, "density_g_per_cm3": 7.02, "formation_energy_eV_per_atom": 0.058, "band_gap_eV": 0.0, "magnetic_order": "none"}, "measured": ["The calculation began from the structure of COD 1509541 (Kristallografiya 10 199 1965)."], "notes_on_the_results": {"notes": ["Relaxed TlAgSe₂: space group P6_3/mcm, 24 atoms in the primitive cell, 27.80 Å³ per atom, 7.02 g/cm³", "The crystal began in space group P-31m with 24 atoms in the primitive cell, and ended within 0.03 Å of this higher symmetry.", "Neighbours: Tl1 has 3 Ag at 3.00 Å and 2 Tl at 3.70 Å. Tl2 has 6 Se at 2.95 Å and 3 Ag at 3.62 Å [TlSe₆ trigonal prism]. Ag has 4 Se at 2.58 Å and 3 Tl (1 at 3.00 and 2 at 3.62 Å) [AgSe₄ square]. Se has 2 Ag at 2.58 Å (135° apart) and 2 Tl at 2.95 Å.", "DFT ends in this structure both from the starting structure and from a learned potential's guess.", "Formation energy: 0.058 eV per atom, from hcp Tl (space group P6_3/mmc), fcc Ag (space group Fm-3m) and trigonal Se (space group P3_121).", "Magnetism: no moments. No lower state came from starting with parallel or opposed spins. The first, coarse run had moments, which died in the relaxation.", "Band gap (r²SCAN+D4): none, so it is a metal. The density of states at the Fermi level, averaged over about 0.1 eV, is 0.59 per eV per atom."], "on_the_method": {"caveats": ["This structure dates from 1965 and is probably wrong: it has flat rings of six Se, and most of its Tl has no bond to Se."]}}, "run_times": {"this_calculation": ["The learned potential PET-MAD, first guess at the structure, which DFT may not use (24 atoms): 13 s on 4 vCPUs (AMD EPYC).", "r²SCAN+D4 single point, 3 runs (24 atoms): from 37 s (48 k-points, light settings) to 1.7 min (24 k-points, spin-polarised) on 4 vCPUs, summing to 3.4 min.", "r²SCAN+D4 single point, 10 runs (light settings): from 11 s (24 atoms, 80 k-points) to 46 s (48 atoms, 24 k-points, spin-polarised) on 16 vCPUs (AMD EPYC), summing to 4.2 min.", "r²SCAN+D4 relaxation, 5 runs (24 atoms): from 23 s (36 k-points, 11 steps) to 56 s (80 k-points, spin-polarised, 7 steps) on 16 vCPUs, summing to 2.9 min.", "r²SCAN+D4 single point with band energies (24 atoms, 96 k-points, bands at 55 k-points): 18 s on 16 vCPUs (AMD EPYC).", "Together these used 2.2 vCPU-hours."]}}